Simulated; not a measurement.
{"formula": "Sr2ZnIrO6", "space_group": "I4/m", "property": "magnetic ordering temperature, exchange couplings and magnons", "method": {"name": "r²SCAN linear response, with a classical Monte Carlo", "program": "The DFT code and UppASD 6.0.2", "known_error": "On insulators it came within a fifth of the measured ordering temperature for 10 of 16 in our first test, but within a quarter for only 3 of 11 in a second, where it gave 0.5 to 5 times the measured one."}, "notes": ["The spins are turned slightly, with all the electrons free to relax, and the energy is mapped on E = −Σ J e·e over pairs of unit vectors, so a positive J favours parallel spins.", "The magnons are from linear spin-wave theory without anisotropy.", "The response is on a k-mesh of 108 points, with 212 empty bands and a smearing of 0.05 eV.", "Moments on 4d and 5d elements, here Ir, often shrink when they're turned far, which this model leaves out. Of the insulators on which we first tested this response against measurement, only one had such spins.", "The Curie–Weiss temperature is much rougher than an ordering temperature, and can have the wrong sign where couplings compete.", "A coupling's neighbours are the number of such pairs that an atom of its first site has, on average.", "With the same couplings, quantum spins S would have mean-field and Curie–Weiss temperatures (S + 1)/S times as large as these classical ones.", "An element's sites are numbered as they come in the structure.", "The values leave out spin–orbit coupling.", "The remaining notes are on the crystal's structure and ground state.", "The magnetic orders were compared without spin–orbit coupling, which is strong on Ir, and can change which is lowest.", "r²SCAN can choose the wrong magnetic order, or give one to a crystal that really has none."], "caution": "Some of these results are doubtful; see the notes after them.", "values": {"neel_temperature_K": 68, "mean_field_temperature_K": 107, "curie_weiss_temperature_K": -220, "model_keeps_the_order": true, "magnon_bandwidth_meV": 31, "fastest_magnon_speed_km_per_s": 19, "slowest_magnon_speed_km_per_s": 7.5, "mean_spins_with_what_they_induce_μB": {"Ir": 2.84}, "chief_couplings": [{"pair": "Ir–Ir", "distance_Å": 5.54, "neighbours": 4, "spins": "parallel", "J_meV": -4.14}, {"pair": "Ir–Ir", "distance_Å": 5.61, "neighbours": 8, "spins": "opposed", "J_meV": -5.27}, {"pair": "Ir–Ir", "distance_Å": 7.84, "neighbours": 4, "spins": "parallel", "J_meV": 0.37}, {"pair": "Ir–Ir", "distance_Å": 8.04, "neighbours": 2, "spins": "parallel", "J_meV": 0.38}]}, "structure": {"cell": {"a": 5.543, "c": 8.038}, "sites": [["Sr", "4d", 0, 0.5, 0.25], ["Zn", "2a", 0, 0, 0], ["Ir", "2b", 0, 0, 0.5], ["O", "4e", 0, 0, 0.2597], ["O", "8h", 0.2147, 0.3015, 0]], "relaxed_in": "r²SCAN", "starting_structure": "a calculated one from the Open Quantum Materials Database"}, "ground_state": {"method": "r²SCAN", "program": "dft", "energy_above_hull_meV_per_atom": 0, "magnetic_order": "antiferromagnetic"}, "notes_on_the_results": {"notes": ["In this calculation it is an insulator. The moments on O1 (0.16 μB) and O2 (0.18 μB) count as induced, and not as spins.", "All of one atom's couplings add up to: Ir +27.8 meV. In such a sum each counts as positive where it favours this order. The model fades them out between 7 and 14 Å, and each sum is of the faded ones, though the chief couplings are given whole. In the model, parallel spins lie 42 meV per spin above this order, with the structure held.", "In the model this order is stable against every small turn, so no spiral, canting or other order lies lower.", "Couplings that oppose this order cancel 38% of those that favour it. The Monte Carlo's figure is sensitive to errors in that share.", "In our tests this response put near neighbours' couplings up to about 4 meV too far in favour of the order that it started from. With couplings as weak as these, that can decide whether the order is stable, and raise its temperature and its magnons' energies and speeds.", "The remaining notes are on the crystal's structure and ground state.", "Without a U, the gap in r²SCAN of a compound with moments on an open d shell can be several times too narrow."]}, "run_times": {"this_property": ["r²SCAN single point (20 atoms, 64 k-points, spin-polarised, light settings): 15 s on 4 vCPUs (AMD EPYC).", "r²SCAN single point with exchange couplings (20 atoms, 108 k-points, spin-polarised): 2.3 min on 16 vCPUs (AMD EPYC).", "UppASD, classical Heisenberg Monte Carlo temperature scan with the model's ground state and spin waves (2 spins and 86 couplings per cell, supercells of some thousands of spins): 26 s on 16 vCPUs (AMD EPYC).", "Together these used 45 vCPU-minutes."]}}